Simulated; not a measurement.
{"formula": "Sb2Te2Se", "space_group": "R-3m", "property": "sound speeds, the Debye temperature, and rough estimates of the thermal conductivity", "method": {"name": "Christoffel's equation for sound, starting from the crystal as relaxed in OFR2", "program": "VASP 6.6.1", "run_in": "OFR2", "by_quantity": ["Debye temperature, longitudinal speed of sound, transverse speed of sound: OFR2, from the elastic constants"], "in_general": "The elastic constants, from strained cells in the ground state's own method, give the speeds and the Debye temperature. Cahill's model gives the conductivity of a glass, and Slack's formula a rough one for the crystal, with no scattering calculated and the anharmonicity guessed from Poisson's ratio. In our test on 51 measured crystals, with r²SCAN's elastic constants, Slack's was typically off by a factor of 2.6, either way. The ground state's own program gives the stresses. Our own scripts fit the elastic constants to them, and apply the published formulas.", "caveats": ["OFR2 has no long-range dispersion forces, so any speed that rests on contacts between neutral layers, chains or molecules is unsure."]}, "notes": ["OFR2 has no long-range dispersion forces, so any speed that rests on contacts between neutral layers, chains or molecules is unsure."], "caution": "Some of these results are doubtful; see the notes after them.", "values": {"longitudinal_sound_speed_of_a_polycrystal_in_km/s": 2.92, "shear_sound_speed_of_a_polycrystal_in_km/s": 1.71, "Debye_mean_of_the_sound_speeds_in_km/s": 1.81, "highest_sound_speed_in_any_direction_in_km/s": 3.63, "lowest_sound_speed_in_any_direction_in_km/s": 1.35, "acoustic_impedance_of_a_polycrystal_in_MRayl": 18.4, "Debye_temperature_from_the_elastic_constants_in_K": 172, "least_lattice_thermal_conductivity_at_300_K_by_Cahill's_model_in_W/(m_K)": 0.35, "lattice_thermal_conductivity_at_300_K_by_Slack's_formula_in_W/(m_K)": null}, "structure": {"cell": {"a": 4.183, "c": 30.221}, "sites": [["Sb", "6c", 0, 0, 0.3918], ["Te", "6c", 0, 0, 0.2177], ["Se", "3a", 0, 0, 0]], "relaxed_in": "OFR2", "starting_structure": "a measured one from the Crystallography Open Database"}, "notes_on_the_results": {"notes": ["Sound, from the elastic constants by VASP's OFR2: in a polycrystal 2.92 km/s lengthwise and 1.71 in shear, from a bulk modulus of 29.2 GPa, a shear modulus of 18.3 GPa and a density of 6.29 g/cm³. Its acoustic impedance is 18.4 MRayl.", "The three waves' speeds in km/s are 3.56, 2.29 and 1.35 along a; 2.16, 1.53 and 1.53 along c. Over all directions they range from 1.35 to 3.63.", "Debye temperature: 172 K, from a mean speed of 1.81 km/s, which is over the single crystal's directions and weights the slowest waves most.", "Cahill's model gives 0.35 W/(m K) at 300 K for the conductivity that its lattice would have as a glass, which is roughly the least that it could have.", "In OFR2 it is a metal, whose electrons carry and scatter heat, so Slack's estimate is left out.", "A strain moves atoms by up to 0.11 Å, so a constant may depend on the strain's size."]}, "run_times": {"this_calculation": ["The learned potential PET-OMat, finite-difference Hessian to precondition DFT's relaxation, 5 runs (5 atoms): 8 to 10 s each on 4 vCPUs (AMD EPYC), summing to 44 s.", "VASP, OFR2 relaxation in a fixed cell for the elastic constants, 5 runs (5 atoms, 16×16×16 k-mesh): from 5.2 min (2 steps) to 4.8 h (8 steps) on 32 vCPUs (AMD EPYC), summing to 7.9 h.", "VASP, OFR2 single point for the elastic constants (5 atoms, 16×16×16 k-mesh): 6.0 min on 16 vCPUs (AMD EPYC).", "Together these used 254 vCPU-hours."]}}